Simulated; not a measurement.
{"series": "Interstitial H at the dislocations of CdTe", "what_changes": "the dislocation", "about": "These values are gathered from the members' own records, and the series may have further members that aren't given here. A pair of members is compared in the methods that have both. The methods disagree on it if two put it in opposite orders, each by more than any stated margin, and it's otherwise too close to tell if one is within that margin. Signs are counted likewise. A percentage is null where the mean size is within the margin. Agreement between methods doesn't show that they're right.", "quantities": [{"quantity": "the binding energy at the best place found, with the Fermi level at mid-gap unless a note says otherwise, in eV (positive for attraction)", "methods_and_checks": ["Plane-wave PAW DFT, on periodic arrays of dislocations 1 to 4 nm apart. r²SCAN relaxed the structures, and the other methods are single points. This kind of calculation missed its small check against measurements. In Si, r²SCAN binds neutral O 44% and neutral B 90% more strongly than measured, and neutral Au 53% more weakly, though measurements average over sites. A weaker check of sites, mostly against images of nitride alloys, passed with 9 of 10: in eight cases in GaN, AlN and diamond (four from one experiment) r²SCAN puts the solute on the observed side of the core, as its size alone would, and in GaN it picks the dislocation that gathers more Al, but not the one that gathers more Mg. Binding energies in other hosts, and the charge levels, are unchecked."], "members": [{"member": "30° Shockley partial (Cd core)", "note": "Its charge is −1 at the core and +1 in the perfect crystal. Its record lists doubts."}, {"member": "30° Shockley partial (Te core)", "note": "Its charge is +1 at the core and +1 in the perfect crystal. Its Fermi level is 57% of the way up the gap. Its record lists doubts.", "r²SCAN": 1.18, "HSE06": 1.23, "dielectric-dependent r²SCAN hybrid": 1.25}, {"member": "Frank partial of interstitial type (Cd core)", "note": "Its charge is +1 at the core and +1 in the perfect crystal. Its Fermi level is 65% of the way up the gap. Its record lists doubts.", "r²SCAN": 1.33, "HSE06": 1.31, "dielectric-dependent r²SCAN hybrid": 1.36}, {"member": "Frank partial of interstitial type (Te core)", "note": "Its charge is +1 at the core and +1 in the perfect crystal. Its record lists doubts.", "r²SCAN": 0.6, "HSE06": 0.65, "dielectric-dependent r²SCAN hybrid": 0.66}, {"member": "perfect screw dislocation (shuffle set)", "note": "Its charge is +1 at the core and +1 in the perfect crystal. Its record lists doubts.", "r²SCAN": 0.52, "HSE06": 0.61, "dielectric-dependent r²SCAN hybrid": 0.6}]}]}